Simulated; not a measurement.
{"formula": "BiAsSe3", "space_group": "R3m", "property": "band gap", "method": {"name": "HSE06, without phonons or spin–orbit coupling, but for the values that name the coupling", "program": "dft", "known_error": "In our tests on 56 compounds of Tl, Pb or Bi, HSE06 without spin–orbit coupling missed the measured gap by 0.5 eV on average, and was usually too wide."}, "notes": ["The change that spin–orbit coupling makes to the gap is from HSE06 made self-consistent with it.", "In our tests on 16 gaps under 4 eV, HSE06 with the coupling was 0.2 eV narrower than measured on average, and it can be 1 eV narrower in an ionic crystal.", "The remaining notes are on the crystal's structure and ground state.", "The ground state's two gaps alone don't show whether spin–orbit coupling has inverted the bands."], "caution": "Some of these results are doubtful; see the notes after them.", "values": {"band_gap_eV": 0.77, "gap_type": "direct", "valence_top_at": "Γ", "conduction_bottom_at": "Γ", "least_direct_gap_eV": 0.77, "band_gap_with_spin_orbit_eV": 0.47, "least_direct_gap_with_spin_orbit_eV": 0.47}, "structure": {"cell": {"a": 3.953, "c": 28.775}, "sites": [["Bi", "3a", 0, 0, 0], ["As", "3a", 0, 0, 0.2044], ["Se", "3a", 0, 0, 0.3911], ["Se", "3a", 0, 0, 0.5966], ["Se", "3a", 0, 0, 0.8237]], "relaxed_in": "r²SCAN+rVV10", "starting_structure": "a calculated one, made by putting other elements into a structure from the Materials Project or the Crystallography Open Database and relaxing it with the learned potential PET-OMat"}, "ground_state": {"method": "r²SCAN+rVV10", "program": "dft", "energy_above_hull_meV_per_atom": 53, "band_gap_eV": 0.58, "band_gap_with_spin_orbit_eV": 0.31, "magnetic_order": "none"}, "notes_on_the_results": {"notes": ["In so narrow a gap the coupling may have inverted the bands, which this calculation doesn't check."]}, "run_times": {"this_property": ["HSE06 single point with band energies (5 atoms, 121 k-points, bands at 4 k-points): 49 s on 16 vCPUs (AMD EPYC).", "HSE06+SOC single point with band energies (5 atoms, 121 k-points, bands at 2 k-points): 2.1 min on 16 vCPUs (AMD EPYC).", "Together these used 47 vCPU-minutes."]}}